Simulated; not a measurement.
{"material": "amorphous Ga₀.₇Si₀.₃O₁.₆₅ on 4H-SiC", "family": "amorphous insulators on GaN and silicon carbide", "design": {"channel": "4H-SiC", "host": "Ga", "guest": "Si", "share": 0.3, "nitrogen": 0}, "what": "one periodic stack of amorphous Ga₀.₇Si₀.₃O₁.₆₅ and 4H-SiC(0001), with two interfaces", "formula": "Ga30C120H24O83Si133", "method": "Quenched from the melt with the learned potential PET-MAD, and partly relaxed in r²SCAN with the channel's inner planes held. The barriers use this stack's line-up, HSE06 edges for the channel, and dielectric-dependent PBE0 edges for the vibrating glass. The channel is two mirrored halves, whose backs are capped with hydrogen and face each other across a gap.", "check_against_measurements": {"summary": "Barriers for holes were compared with 18 photoemission values from three groups, mostly of simple oxides on GaN. A change of insulator within one group's values was 0.63 eV off, against 1.03 eV for predicting no change, but among the metal oxides alone it was hardly better than predicting no change. Barriers for electrons failed the same check (1.6 eV off, no better than no change), and oxynitrides, the interface's own dipole and the other properties are unchecked.", "properties": {"barrier for holes": {"bar": "missed, with an error in a change of 0.63 eV, where 0.5 was allowed and predicting no change gives 1.03", "least_change_taken_as_resolved": "0.65 eV"}}, "failed": {"barrier for electrons": "an error in a change of 1.63 eV, against a bar of 0.50 and 1.60 for predicting no change"}}, "known_limit": "Against 12 measured cases on GaN and SiC, ten of this method's conduction edges were within about 0.8 eV, as often high as low. MgO's was about 3 eV too low, and that of an oxide of Al and Ti 1.5 eV too high. So a change in the barrier for electrons between insulators was no better than predicting none.", "caveats": ["By our own rule, a cell is partly crystallised if its cations' strongest Bragg peak is over half a perfect crystal's. Glassy ones have 0.15 to 0.4 of it, and some lie between.", "The hybrid's gaps of these glasses can miss those of real films by about 2 eV either way. Silica's is 9.9 eV against a measured 8.9 (Afanas'ev and Stesmans, 2000), and MgO's barriers on GaN are 2.3 eV for holes and 0.1 for electrons, against a measured 1.2 and 2.8 (Supardan and colleagues, 2019)."], "quench_ps": 13.8, "partly_crystallised": false, "strongest_bragg_peak_of_the_cations": 0.234, "barriers_ev": {"electrons": -0.451, "holes": 3.346}, "r2scan_gap_at_one_k_point_ev": 1.361, "largest_force_left_ev_angstrom": 0.031, "structure_from_learned_potential": {"lattice_angstrom": [[9.228, 5.328, 0.0], [-9.228, 5.328, 0.0], [0.0, 0.0, 47.052]], "sites_fractional": [["Si", 0.0025, 0.5029, 0.5822], ["Si", 0.1669, 0.8322, 0.5839], ["Si", 0.0012, 0.0009, 0.5812], ["Si", 0.1738, 0.3428, 0.5829], ["Si", 0.337, 0.6685, 0.5819], ["Si", 0.3302, 0.1655, 0.5829], ["Si", 0.5011, 0.5026, 0.5817], ["Si", 0.6707, 0.8352, 0.5803], ["Si", 0.4988, 0.002, 0.5821], ["Si", 0.6661, 0.3324, 0.5841], ["Si", 0.8354, 0.6707, 0.5825], ["Si", 0.8347, 0.1647, 0.581], ["C", 0.1694, 0.6682, 0.5694], ["C", 0.3311, 0.9998, 0.5691], ["C", 0.1666, 0.1706, 0.5698], ["C", 0.337, 0.5035, 0.5676], ["C", 0.5024, 0.836, 0.5692], ["C", 0.5008, 0.3333, 0.5705], ["C", 0.668, 0.6663, 0.5683], ["C", 0.8361, 0.0012, 0.5675], ["C", 0.6677, 0.1689, 0.5692], ["C", 0.8321, 0.5009, 0.5703], ["C", 0.0022, 0.8342, 0.5688], ["C", 0.003, 0.3355, 0.5692], ["Si", 0.1671, 0.667, 0.5292], ["Si", 0.3323, 0.9997, 0.5292], ["Si", 0.1664, 0.1674, 0.5292], ["Si", 0.3336, 0.5005, 0.5284], ["Si", 0.5001, 0.8337, 0.5289], ["Si", 0.5005, 0.3331, 0.5295], ["Si", 0.6668, 0.6662, 0.5286], ["Si", 0.834, 0.0003, 0.5281], ["Si", 0.6666, 0.1676, 0.5291], ["Si", 0.8326, 0.4999, 0.5294], ["Si", 0.0006, 0.8333, 0.5289], ["Si", 0.001, 0.3339, 0.5291], ["C", 0.1667, 0.5, 0.5156], ["C", 0.3333, 0.8333, 0.5156], ["C", 0.1667, 1.0, 0.5156], ["C", 0.3333, 0.3333, 0.5156], ["C", 0.5, 0.6667, 0.5156], ["C", 0.5, 0.1667, 0.5156], ["C", 0.6667, 0.5, 0.5156], ["C", 0.8333, 0.8333, 0.5156], ["C", 0.6667, 1.0, 0.5156], ["C", 0.8333, 0.3333, 0.5156], ["C", 0.0, 0.6667, 0.5156], ["C", 0.0, 0.1667, 0.5156], ["Si", 0.1667, 0.5, 0.4754], ["Si", 0.3333, 0.8333, 0.4754], ["Si", 0.1667, 1.0, 0.4754], ["Si", 0.3333, 0.3333, 0.4754], ["Si", 0.5, 0.6667, 0.4754], ["Si", 0.5, 0.1667, 0.4754], ["Si", 0.6667, 0.5, 0.4754], ["Si", 0.8333, 0.8333, 0.4754], ["Si", 0.6667, 1.0, 0.4754], ["Si", 0.8333, 0.3333, 0.4754], ["Si", 0.0, 0.6667, 0.4754], ["Si", 0.0, 0.1667, 0.4754], ["C", 0.1667, 0.6667, 0.462], ["C", 0.3333, 0.0, 0.462], ["C", 0.1667, 0.1667, 0.462], ["C", 0.3333, 0.5, 0.462], ["C", 0.5, 0.8333, 0.462], ["C", 0.5, 0.3333, 0.462], ["C", 0.6667, 0.6667, 0.462], ["C", 0.8333, 0.0, 0.462], ["C", 0.6667, 0.1667, 0.462], ["C", 0.8333, 0.5, 0.462], ["C", 0.0, 0.8333, 0.462], ["C", 0.0, 0.3333, 0.462], ["Si", 0.1667, 0.6667, 0.4219], ["Si", 0.3333, 0.0, 0.4219], ["Si", 0.1667, 0.1667, 0.4219], ["Si", 0.3333, 0.5, 0.4219], ["Si", 0.5, 0.8333, 0.4219], ["Si", 0.5, 0.3333, 0.4219], ["Si", 0.6667, 0.6667, 0.4219], ["Si", 0.8333, 0.0, 0.4219], ["Si", 0.6667, 0.1667, 0.4219], ["Si", 0.8333, 0.5, 0.4219], ["Si", 0.0, 0.8333, 0.4219], ["Si", 0.0, 0.3333, 0.4219], ["C", 1.0, 0.5, 0.4086], ["C", 0.1667, 0.8333, 0.4086], ["C", 0.0, 0.0, 0.4086], ["C", 0.1667, 0.3333, 0.4086], ["C", 0.3333, 0.6667, 0.4086], ["C", 0.3333, 0.1667, 0.4086], ["C", 0.5, 0.5, 0.4086], ["C", 0.6667, 0.8333, 0.4086], ["C", 0.5, 1.0, 0.4086], ["C", 0.6667, 0.3333, 0.4086], ["C", 0.8333, 0.6667, 0.4086], ["C", 0.8333, 0.1667, 0.4086], ["Si", 1.0, 0.5, 0.3684], ["Si", 0.1667, 0.8333, 0.3684], ["Si", 0.0, 0.0, 0.3684], ["Si", 0.1667, 0.3333, 0.3684], ["Si", 0.3333, 0.6667, 0.3684], ["Si", 0.3333, 0.1667, 0.3684], ["Si", 0.5, 0.5, 0.3684], ["Si", 0.6667, 0.8333, 0.3684], ["Si", 0.5, 1.0, 0.3684], ["Si", 0.6667, 0.3333, 0.3684], ["Si", 0.8333, 0.6667, 0.3684], ["Si", 0.8333, 0.1667, 0.3684], ["C", 0.1667, 0.6667, 0.355], ["C", 0.3333, 0.0, 0.355], ["C", 0.1667, 0.1667, 0.355], ["C", 0.3333, 0.5, 0.355], ["C", 0.5, 0.8333, 0.355], ["C", 0.5, 0.3333, 0.355], ["C", 0.6667, 0.6667, 0.355], ["C", 0.8333, 0.0, 0.355], ["C", 0.6667, 0.1667, 0.355], ["C", 0.8333, 0.5, 0.355], ["C", 0.0, 0.8333, 0.355], ["C", 0.0, 0.3333, 0.355], ["H", 0.1667, 0.6667, 0.3322], ["H", 0.3333, 0.0, 0.3322], ["H", 0.1667, 0.1667, 0.3322], ["H", 0.3333, 0.5, 0.3322], ["H", 0.5, 0.8333, 0.3322], ["H", 0.5, 0.3333, 0.3322], ["H", 0.6667, 0.6667, 0.3322], ["H", 0.8333, 0.0, 0.3322], ["H", 0.6667, 0.1667, 0.3322], ["H", 0.8333, 0.5, 0.3322], ["H", 0.0, 0.8333, 0.3322], ["H", 0.0, 0.3333, 0.3322], ["Si", 0.0023, 0.5012, 0.9997], ["Si", 0.1707, 0.8403, 0.9981], ["Si", 0.9955, 0.001, 0.9978], ["Si", 0.1644, 0.3346, 0.0005], ["Si", 0.3302, 0.665, 0.9996], ["Si", 0.333, 0.1685, 0.0008], ["Si", 0.4958, 0.5001, 0.0001], ["Si", 0.667, 0.8357, 0.0018], ["Si", 0.4978, 0.003, 1.0], ["Si", 0.6648, 0.3314, 0.9992], ["Si", 0.8261, 0.6614, 0.9973], ["Si", 0.8327, 0.1703, 0.0009], ["C", 0.1667, 0.6712, 0.0127], ["C", 0.3322, 0.0018, 0.0144], ["C", 0.1637, 0.1665, 0.0124], ["C", 0.3313, 0.5005, 0.0141], ["C", 0.4973, 0.8337, 0.0125], ["C", 0.4999, 0.3354, 0.0132], ["C", 0.6657, 0.6667, 0.0133], ["C", 0.8328, 0.0019, 0.0141], ["C", 0.6642, 0.1671, 0.0137], ["C", 0.8332, 0.5003, 0.0118], ["C", 0.9968, 0.8317, 0.0102], ["C", 0.9995, 0.3357, 0.0143], ["Si", 0.1667, 0.6679, 0.0531], ["Si", 0.333, 0.0, 0.0537], ["Si", 0.1657, 0.1664, 0.053], ["Si", 0.333, 0.5001, 0.0537], ["Si", 0.4991, 0.8333, 0.0533], ["Si", 0.5, 0.3336, 0.0533], ["Si", 0.667, 0.6665, 0.0534], ["Si", 0.8337, 0.0005, 0.0537], ["Si", 0.6659, 0.1667, 0.0535], ["Si", 0.8335, 0.5004, 0.0528], ["Si", 0.9992, 0.8327, 0.0521], ["Si", 0.0, 0.3339, 0.0538], ["C", 0.1667, 0.5, 0.0668], ["C", 0.3333, 0.8333, 0.0668], ["C", 0.1667, 1.0, 0.0668], ["C", 0.3333, 0.3333, 0.0668], ["C", 0.5, 0.6667, 0.0668], ["C", 0.5, 0.1667, 0.0668], ["C", 0.6667, 0.5, 0.0668], ["C", 0.8333, 0.8333, 0.0668], ["C", 0.6667, 1.0, 0.0668], ["C", 0.8333, 0.3333, 0.0668], ["C", 0.0, 0.6667, 0.0668], ["C", 0.0, 0.1667, 0.0668], ["Si", 0.1667, 0.5, 0.107], ["Si", 0.3333, 0.8333, 0.107], ["Si", 0.1667, 1.0, 0.107], ["Si", 0.3333, 0.3333, 0.107], ["Si", 0.5, 0.6667, 0.107], ["Si", 0.5, 0.1667, 0.107], ["Si", 0.6667, 0.5, 0.107], ["Si", 0.8333, 0.8333, 0.107], ["Si", 0.6667, 1.0, 0.107], ["Si", 0.8333, 0.3333, 0.107], ["Si", 0.0, 0.6667, 0.107], ["Si", 0.0, 0.1667, 0.107], ["C", 0.1667, 0.6667, 0.1204], ["C", 0.3333, 0.0, 0.1204], ["C", 0.1667, 0.1667, 0.1204], ["C", 0.3333, 0.5, 0.1204], ["C", 0.5, 0.8333, 0.1204], ["C", 0.5, 0.3333, 0.1204], ["C", 0.6667, 0.6667, 0.1204], ["C", 0.8333, 0.0, 0.1204], ["C", 0.6667, 0.1667, 0.1204], ["C", 0.8333, 0.5, 0.1204], ["C", 0.0, 0.8333, 0.1204], ["C", 0.0, 0.3333, 0.1204], ["Si", 0.1667, 0.6667, 0.1605], ["Si", 0.3333, 0.0, 0.1605], ["Si", 0.1667, 0.1667, 0.1605], ["Si", 0.3333, 0.5, 0.1605], ["Si", 0.5, 0.8333, 0.1605], ["Si", 0.5, 0.3333, 0.1605], ["Si", 0.6667, 0.6667, 0.1605], ["Si", 0.8333, 0.0, 0.1605], ["Si", 0.6667, 0.1667, 0.1605], ["Si", 0.8333, 0.5, 0.1605], ["Si", 0.0, 0.8333, 0.1605], ["Si", 0.0, 0.3333, 0.1605], ["C", 1.0, 0.5, 0.1738], ["C", 0.1667, 0.8333, 0.1738], ["C", 0.0, 0.0, 0.1738], ["C", 0.1667, 0.3333, 0.1738], ["C", 0.3333, 0.6667, 0.1738], ["C", 0.3333, 0.1667, 0.1738], ["C", 0.5, 0.5, 0.1738], ["C", 0.6667, 0.8333, 0.1738], ["C", 0.5, 1.0, 0.1738], ["C", 0.6667, 0.3333, 0.1738], ["C", 0.8333, 0.6667, 0.1738], ["C", 0.8333, 0.1667, 0.1738], ["Si", 1.0, 0.5, 0.214], ["Si", 0.1667, 0.8333, 0.214], ["Si", 0.0, 0.0, 0.214], ["Si", 0.1667, 0.3333, 0.214], ["Si", 0.3333, 0.6667, 0.214], ["Si", 0.3333, 0.1667, 0.214], ["Si", 0.5, 0.5, 0.214], ["Si", 0.6667, 0.8333, 0.214], ["Si", 0.5, 1.0, 0.214], ["Si", 0.6667, 0.3333, 0.214], ["Si", 0.8333, 0.6667, 0.214], ["Si", 0.8333, 0.1667, 0.214], ["C", 0.1667, 0.6667, 0.2275], ["C", 0.3333, 0.0, 0.2275], ["C", 0.1667, 0.1667, 0.2275], ["C", 0.3333, 0.5, 0.2275], ["C", 0.5, 0.8333, 0.2275], ["C", 0.5, 0.3333, 0.2275], ["C", 0.6667, 0.6667, 0.2275], ["C", 0.8333, 0.0, 0.2275], ["C", 0.6667, 0.1667, 0.2275], ["C", 0.8333, 0.5, 0.2275], ["C", 0.0, 0.8333, 0.2275], ["C", 0.0, 0.3333, 0.2275], ["H", 0.1667, 0.6667, 0.2502], ["H", 0.3333, 0.0, 0.2502], ["H", 0.1667, 0.1667, 0.2502], ["H", 0.3333, 0.5, 0.2502], ["H", 0.5, 0.8333, 0.2502], ["H", 0.5, 0.3333, 0.2502], ["H", 0.6667, 0.6667, 0.2502], ["H", 0.8333, 0.0, 0.2502], ["H", 0.6667, 0.1667, 0.2502], ["H", 0.8333, 0.5, 0.2502], ["H", 0.0, 0.8333, 0.2502], ["H", 0.0, 0.3333, 0.2502], ["O", 0.3987, 0.2022, 0.7796], ["O", 0.8276, 0.8561, 0.6629], ["Ga", 0.8265, 0.0175, 0.9492], ["O", 0.5788, 0.8523, 0.6597], ["Ga", 0.4201, 0.0847, 0.7537], ["O", 0.7914, 0.6362, 0.9616], ["O", 0.5353, 0.5149, 0.7918], ["Ga", 0.4754, 0.0182, 0.8658], ["O", 0.8804, 0.4977, 0.913], ["O", 0.323, 0.8469, 0.6711], ["Si", 0.1363, 0.2099, 0.7398], ["O", 0.9174, 0.3328, 0.6671], ["O", 0.2834, 0.2937, 0.8908], ["Ga", 0.4949, 0.9527, 0.6508], ["Si", 0.704, 0.8737, 0.6807], ["Ga", 0.565, 0.8883, 0.7549], ["O", 0.5464, 0.9405, 0.718], ["O", 0.5455, 0.8092, 0.8212], ["O", 0.8243, 0.6387, 0.872], ["Ga", 0.1433, 0.4928, 0.825], ["O", 0.9879, 0.9837, 0.6166], ["Ga", 0.6355, 0.5771, 0.887], ["O", 0.5888, 0.413, 0.9098], ["O", 0.0564, 0.6094, 0.8674], ["O", 0.1985, 0.4306, 0.8565], ["O", 0.4808, 0.0078, 0.9653], ["O", 0.9391, 0.2248, 0.887], ["Ga", 0.9684, 0.1977, 0.6811], ["O", 0.8479, 0.2095, 0.7614], ["O", 0.2623, 0.4757, 0.7985], ["O", 0.9787, 0.002, 0.9634], ["O", 0.3366, 0.1577, 0.9662], ["O", 0.0289, 0.1151, 0.7655], ["O", 0.2075, 0.3782, 0.6175], ["Ga", 0.8959, 0.7396, 0.8369], ["O", 0.3826, 0.5432, 0.6649], ["O", 0.3795, 0.1953, 0.6709], ["O", 0.4667, 0.1898, 0.8644], ["O", 0.089, 0.839, 0.8404], ["O", 0.7983, 0.3943, 0.8586], ["Ga", 0.1339, 0.7847, 0.6559], ["O", 0.8363, 0.5693, 0.8125], ["Ga", 0.2008, 0.1216, 0.6472], ["Ga", 0.5622, 0.2753, 0.6563], ["O", 0.3229, 0.1679, 0.617], ["O", 0.8381, 0.6974, 0.6175], ["O", 0.4944, 0.508, 0.9656], ["Ga", 0.741, 0.9434, 0.8338], ["O", 0.0311, 0.6437, 0.6813], ["Si", 0.1781, 0.764, 0.8528], ["O", 0.8324, 0.3296, 0.7167], ["Ga", 0.6293, 0.6684, 0.9476], ["O", 0.8391, 0.9587, 0.8661], ["Ga", 0.6576, 0.1368, 0.7062], ["Ga", 0.2682, 0.0484, 0.698], ["O", 0.6372, 0.7039, 0.9109], ["Ga", 0.4055, 0.8459, 0.8047], ["Si", 0.354, 0.5204, 0.6312], ["Ga", 0.5707, 0.6489, 0.8203], ["O", 0.535, 0.203, 0.7235], ["O", 0.0248, 0.5016, 0.965], ["Ga", 0.4524, 0.186, 0.8209], ["O", 0.1609, 0.8217, 0.618], ["Ga", 0.3432, 0.3494, 0.7892], ["O", 0.31, 0.8503, 0.8742], ["Si", 0.1668, 0.4962, 0.9519], ["O", 0.3437, 0.6323, 0.7151], ["Ga", 0.8577, 0.3245, 0.631], ["Si", 0.8008, 0.0628, 0.8853], ["Si", 0.3465, 0.0227, 0.9516], ["Si", 0.8654, 0.0772, 0.7758], ["Ga", 0.3497, 0.8103, 0.7085], ["O", 0.2302, 0.7018, 0.8244], ["O", 0.7927, 0.0431, 0.6934], ["O", 0.6094, 0.1354, 0.6681], ["Si", 0.4535, 0.5886, 0.6972], ["O", 0.3483, 0.6584, 0.6168], ["O", 0.3096, 0.642, 0.9649], ["O", 0.6741, 0.8389, 0.9665], ["O", 0.1728, 0.487, 0.9184], ["O", 0.6992, 0.8404, 0.6142], ["O", 0.135, 0.951, 0.6688], ["Ga", 0.7397, 0.4605, 0.9384], ["O", 0.4902, 0.0083, 0.6158], ["O", 0.8495, 0.0847, 0.809], ["O", 0.6903, 0.4242, 0.6817], ["O", 0.3274, 0.2659, 0.8247], ["O", 0.2922, 0.9352, 0.7259], ["O", 0.9935, 0.4974, 0.6166], ["O", 0.0739, 0.4896, 0.7501], ["O", 0.501, 0.9974, 0.7746], ["O", 0.7236, 0.4924, 0.7474], ["O", 0.8331, 0.1707, 0.9669], ["O", 0.2005, 0.8727, 0.9633], ["Si", 0.8176, 0.4108, 0.8246], ["O", 0.421, 0.0011, 0.826], ["Ga", 0.5974, 0.4055, 0.7186], ["O", 0.1947, 0.1272, 0.722], ["Ga", 0.3364, 0.3747, 0.8552], ["O", 0.7428, 0.0009, 0.9161], ["O", 0.6645, 0.3242, 0.9648], ["O", 0.7456, 0.9263, 0.7613], ["O", 0.7676, 0.7803, 0.8208], ["O", 0.3733, 0.0662, 0.9185], ["Ga", 0.4204, 0.2355, 0.9005], ["Ga", 0.8831, 0.4688, 0.6863], ["Ga", 0.1264, 0.3462, 0.893], ["O", 0.4616, 0.4551, 0.7104], ["O", 0.2672, 0.3622, 0.7531], ["O", 0.6572, 0.3132, 0.8083], ["O", 0.6758, 0.3286, 0.6209], ["O", 0.6193, 0.7294, 0.7006], ["O", 0.1142, 0.2102, 0.6626], ["O", 0.9553, 0.4028, 0.8139], ["Ga", 0.6852, 0.4777, 0.7841], ["O", 0.8344, 0.1602, 0.6155], ["O", 0.3931, 0.7313, 0.7691], ["Si", 0.9501, 0.3348, 0.7397], ["O", 0.523, 0.5374, 0.8538], ["Ga", 0.2611, 0.5414, 0.7601], ["Si", 0.8925, 0.5305, 0.8802], ["Si", 0.8371, 0.8423, 0.6293], ["O", 0.4895, 0.5095, 0.6167], ["O", 0.6622, 0.0485, 0.8652], ["O", 0.1642, 0.3536, 0.9659], ["O", 0.0392, 0.2659, 0.7203]]}, "structure_after_r2scan": {"lattice_angstrom": [[9.228, 5.328, 0.0], [-9.228, 5.328, 0.0], [0.0, 0.0, 47.052]], "sites_fractional": [["Si", 0.0023, 0.5018, 0.5825], ["Si", 0.1668, 0.8307, 0.5837], ["Si", 0.0011, 0.9995, 0.5812], ["Si", 0.173, 0.3406, 0.583], ["Si", 0.3366, 0.6666, 0.5821], ["Si", 0.3308, 0.1644, 0.5832], ["Si", 0.5011, 0.5013, 0.5817], ["Si", 0.6704, 0.834, 0.5805], ["Si", 0.4987, 0.0003, 0.5821], ["Si", 0.6657, 0.3306, 0.5841], ["Si", 0.835, 0.6693, 0.5824], ["Si", 0.8346, 0.1627, 0.5812], ["C", 0.1693, 0.6667, 0.5696], ["C", 0.3314, 0.999, 0.5693], ["C", 0.1666, 0.169, 0.5701], ["C", 0.3364, 0.5018, 0.5678], ["C", 0.5021, 0.8344, 0.5695], ["C", 0.5007, 0.3322, 0.5706], ["C", 0.6676, 0.6652, 0.5684], ["C", 0.8359, 0.9998, 0.5676], ["C", 0.6676, 0.1672, 0.5693], ["C", 0.8322, 0.4998, 0.5705], ["C", 0.0022, 0.8331, 0.5689], ["C", 0.0026, 0.3342, 0.5695], ["Si", 0.1672, 0.6666, 0.5292], ["Si", 0.3323, 0.9995, 0.5292], ["Si", 0.1663, 0.1671, 0.5292], ["Si", 0.3336, 0.5003, 0.5285], ["Si", 0.5001, 0.8333, 0.529], ["Si", 0.5006, 0.3329, 0.5294], ["Si", 0.6667, 0.666, 0.5286], ["Si", 0.834, 0.0002, 0.5282], ["Si", 0.6666, 0.1672, 0.5291], ["Si", 0.8325, 0.4997, 0.5294], ["Si", 0.0006, 0.8332, 0.5289], ["Si", 0.001, 0.3337, 0.5291], ["C", 0.1667, 0.5, 0.5156], ["C", 0.3333, 0.8333, 0.5156], ["C", 0.1667, 1.0, 0.5156], ["C", 0.3333, 0.3333, 0.5156], ["C", 0.5, 0.6667, 0.5156], ["C", 0.5, 0.1667, 0.5156], ["C", 0.6667, 0.5, 0.5156], ["C", 0.8333, 0.8333, 0.5156], ["C", 0.6667, 1.0, 0.5156], ["C", 0.8333, 0.3333, 0.5156], ["C", 0.0, 0.6667, 0.5156], ["C", 0.0, 0.1667, 0.5156], ["Si", 0.1667, 0.5, 0.4754], ["Si", 0.3333, 0.8333, 0.4754], ["Si", 0.1667, 1.0, 0.4754], ["Si", 0.3333, 0.3333, 0.4754], ["Si", 0.5, 0.6667, 0.4754], ["Si", 0.5, 0.1667, 0.4754], ["Si", 0.6667, 0.5, 0.4754], ["Si", 0.8333, 0.8333, 0.4754], ["Si", 0.6667, 1.0, 0.4754], ["Si", 0.8333, 0.3333, 0.4754], ["Si", 0.0, 0.6667, 0.4754], ["Si", 0.0, 0.1667, 0.4754], ["C", 0.1667, 0.6667, 0.462], ["C", 0.3333, 0.0, 0.462], ["C", 0.1667, 0.1667, 0.462], ["C", 0.3333, 0.5, 0.462], ["C", 0.5, 0.8333, 0.462], ["C", 0.5, 0.3333, 0.462], ["C", 0.6667, 0.6667, 0.462], ["C", 0.8333, 0.0, 0.462], ["C", 0.6667, 0.1667, 0.462], ["C", 0.8333, 0.5, 0.462], ["C", 0.0, 0.8333, 0.462], ["C", 0.0, 0.3333, 0.462], ["Si", 0.1667, 0.6667, 0.4219], ["Si", 0.3333, 0.0, 0.4219], ["Si", 0.1667, 0.1667, 0.4219], ["Si", 0.3333, 0.5, 0.4219], ["Si", 0.5, 0.8333, 0.4219], ["Si", 0.5, 0.3333, 0.4219], ["Si", 0.6667, 0.6667, 0.4219], ["Si", 0.8333, 0.0, 0.4219], ["Si", 0.6667, 0.1667, 0.4219], ["Si", 0.8333, 0.5, 0.4219], ["Si", 0.0, 0.8333, 0.4219], ["Si", 0.0, 0.3333, 0.4219], ["C", 1.0, 0.5, 0.4086], ["C", 0.1667, 0.8333, 0.4086], ["C", 0.0, 0.0, 0.4086], ["C", 0.1667, 0.3333, 0.4086], ["C", 0.3333, 0.6667, 0.4086], ["C", 0.3333, 0.1667, 0.4086], ["C", 0.5, 0.5, 0.4086], ["C", 0.6667, 0.8333, 0.4086], ["C", 0.5, 1.0, 0.4086], ["C", 0.6667, 0.3333, 0.4086], ["C", 0.8333, 0.6667, 0.4086], ["C", 0.8333, 0.1667, 0.4086], ["Si", 1.0, 0.5, 0.3684], ["Si", 0.1667, 0.8333, 0.3684], ["Si", 0.0, 0.0, 0.3684], ["Si", 0.1667, 0.3333, 0.3684], ["Si", 0.3333, 0.6667, 0.3684], ["Si", 0.3333, 0.1667, 0.3684], ["Si", 0.5, 0.5, 0.3684], ["Si", 0.6667, 0.8333, 0.3684], ["Si", 0.5, 1.0, 0.3684], ["Si", 0.6667, 0.3333, 0.3684], ["Si", 0.8333, 0.6667, 0.3684], ["Si", 0.8333, 0.1667, 0.3684], ["C", 0.1667, 0.6667, 0.355], ["C", 0.3333, 0.0, 0.355], ["C", 0.1667, 0.1667, 0.355], ["C", 0.3333, 0.5, 0.355], ["C", 0.5, 0.8333, 0.355], ["C", 0.5, 0.3333, 0.355], ["C", 0.6667, 0.6667, 0.355], ["C", 0.8333, 0.0, 0.355], ["C", 0.6667, 0.1667, 0.355], ["C", 0.8333, 0.5, 0.355], ["C", 0.0, 0.8333, 0.355], ["C", 0.0, 0.3333, 0.355], ["H", 0.1667, 0.6667, 0.3322], ["H", 0.3333, 0.0, 0.3322], ["H", 0.1667, 0.1667, 0.3322], ["H", 0.3333, 0.5, 0.3322], ["H", 0.5, 0.8333, 0.3322], ["H", 0.5, 0.3333, 0.3322], ["H", 0.6667, 0.6667, 0.3322], ["H", 0.8333, 0.0, 0.3322], ["H", 0.6667, 0.1667, 0.3322], ["H", 0.8333, 0.5, 0.3322], ["H", 0.0, 0.8333, 0.3322], ["H", 0.0, 0.3333, 0.3322], ["Si", 0.0021, 0.4995, 0.0001], ["Si", 0.1699, 0.8379, 0.9987], ["Si", 0.9962, 0.9998, 0.9983], ["Si", 0.1642, 0.3331, 0.0009], ["Si", 0.3297, 0.6632, 0.9999], ["Si", 0.3329, 0.1669, 0.001], ["Si", 0.4955, 0.4986, 0.0003], ["Si", 0.6665, 0.8341, 0.0019], ["Si", 0.4977, 0.0011, 0.0004], ["Si", 0.6645, 0.3299, 0.9996], ["Si", 0.8268, 0.6604, 0.998], ["Si", 0.8318, 0.1683, 0.001], ["C", 0.1663, 0.6695, 0.0129], ["C", 0.332, 0.0004, 0.0146], ["C", 0.1643, 0.1655, 0.0125], ["C", 0.3313, 0.4991, 0.0142], ["C", 0.4972, 0.8321, 0.0125], ["C", 0.4995, 0.3339, 0.0132], ["C", 0.6655, 0.6655, 0.0133], ["C", 0.8325, 0.0004, 0.0141], ["C", 0.6641, 0.1656, 0.0138], ["C", 0.8333, 0.499, 0.012], ["C", 0.997, 0.8306, 0.0105], ["C", 0.9987, 0.3336, 0.0143], ["Si", 0.1666, 0.6675, 0.0531], ["Si", 0.333, 0.9998, 0.0538], ["Si", 0.1659, 0.1663, 0.0531], ["Si", 0.3329, 0.4998, 0.0537], ["Si", 0.499, 0.8329, 0.0533], ["Si", 0.4998, 0.3333, 0.0533], ["Si", 0.6669, 0.6663, 0.0534], ["Si", 0.8336, 0.0002, 0.0537], ["Si", 0.6659, 0.1664, 0.0535], ["Si", 0.8336, 0.5001, 0.0529], ["Si", 0.9992, 0.8324, 0.0523], ["Si", 0.9997, 0.3334, 0.0538], ["C", 0.1667, 0.5, 0.0668], ["C", 0.3333, 0.8333, 0.0668], ["C", 0.1667, 1.0, 0.0668], ["C", 0.3333, 0.3333, 0.0668], ["C", 0.5, 0.6667, 0.0668], ["C", 0.5, 0.1667, 0.0668], ["C", 0.6667, 0.5, 0.0668], ["C", 0.8333, 0.8333, 0.0668], ["C", 0.6667, 1.0, 0.0668], ["C", 0.8333, 0.3333, 0.0668], ["C", 0.0, 0.6667, 0.0668], ["C", 0.0, 0.1667, 0.0668], ["Si", 0.1667, 0.5, 0.107], ["Si", 0.3333, 0.8333, 0.107], ["Si", 0.1667, 1.0, 0.107], ["Si", 0.3333, 0.3333, 0.107], ["Si", 0.5, 0.6667, 0.107], ["Si", 0.5, 0.1667, 0.107], ["Si", 0.6667, 0.5, 0.107], ["Si", 0.8333, 0.8333, 0.107], ["Si", 0.6667, 1.0, 0.107], ["Si", 0.8333, 0.3333, 0.107], ["Si", 0.0, 0.6667, 0.107], ["Si", 0.0, 0.1667, 0.107], ["C", 0.1667, 0.6667, 0.1204], ["C", 0.3333, 0.0, 0.1204], ["C", 0.1667, 0.1667, 0.1204], ["C", 0.3333, 0.5, 0.1204], ["C", 0.5, 0.8333, 0.1204], ["C", 0.5, 0.3333, 0.1204], ["C", 0.6667, 0.6667, 0.1204], ["C", 0.8333, 0.0, 0.1204], ["C", 0.6667, 0.1667, 0.1204], ["C", 0.8333, 0.5, 0.1204], ["C", 0.0, 0.8333, 0.1204], ["C", 0.0, 0.3333, 0.1204], ["Si", 0.1667, 0.6667, 0.1605], ["Si", 0.3333, 0.0, 0.1605], ["Si", 0.1667, 0.1667, 0.1605], ["Si", 0.3333, 0.5, 0.1605], ["Si", 0.5, 0.8333, 0.1605], ["Si", 0.5, 0.3333, 0.1605], ["Si", 0.6667, 0.6667, 0.1605], ["Si", 0.8333, 0.0, 0.1605], ["Si", 0.6667, 0.1667, 0.1605], ["Si", 0.8333, 0.5, 0.1605], ["Si", 0.0, 0.8333, 0.1605], ["Si", 0.0, 0.3333, 0.1605], ["C", 1.0, 0.5, 0.1738], ["C", 0.1667, 0.8333, 0.1738], ["C", 0.0, 0.0, 0.1738], ["C", 0.1667, 0.3333, 0.1738], ["C", 0.3333, 0.6667, 0.1738], ["C", 0.3333, 0.1667, 0.1738], ["C", 0.5, 0.5, 0.1738], ["C", 0.6667, 0.8333, 0.1738], ["C", 0.5, 1.0, 0.1738], ["C", 0.6667, 0.3333, 0.1738], ["C", 0.8333, 0.6667, 0.1738], ["C", 0.8333, 0.1667, 0.1738], ["Si", 1.0, 0.5, 0.214], ["Si", 0.1667, 0.8333, 0.214], ["Si", 0.0, 0.0, 0.214], ["Si", 0.1667, 0.3333, 0.214], ["Si", 0.3333, 0.6667, 0.214], ["Si", 0.3333, 0.1667, 0.214], ["Si", 0.5, 0.5, 0.214], ["Si", 0.6667, 0.8333, 0.214], ["Si", 0.5, 1.0, 0.214], ["Si", 0.6667, 0.3333, 0.214], ["Si", 0.8333, 0.6667, 0.214], ["Si", 0.8333, 0.1667, 0.214], ["C", 0.1667, 0.6667, 0.2275], ["C", 0.3333, 0.0, 0.2275], ["C", 0.1667, 0.1667, 0.2275], ["C", 0.3333, 0.5, 0.2275], ["C", 0.5, 0.8333, 0.2275], ["C", 0.5, 0.3333, 0.2275], ["C", 0.6667, 0.6667, 0.2275], ["C", 0.8333, 0.0, 0.2275], ["C", 0.6667, 0.1667, 0.2275], ["C", 0.8333, 0.5, 0.2275], ["C", 0.0, 0.8333, 0.2275], ["C", 0.0, 0.3333, 0.2275], ["H", 0.1667, 0.6667, 0.2502], ["H", 0.3333, 0.0, 0.2502], ["H", 0.1667, 0.1667, 0.2502], ["H", 0.3333, 0.5, 0.2502], ["H", 0.5, 0.8333, 0.2502], ["H", 0.5, 0.3333, 0.2502], ["H", 0.6667, 0.6667, 0.2502], ["H", 0.8333, 0.0, 0.2502], ["H", 0.6667, 0.1667, 0.2502], ["H", 0.8333, 0.5, 0.2502], ["H", 0.0, 0.8333, 0.2502], ["H", 0.0, 0.3333, 0.2502], ["O", 0.3959, 0.184, 0.7803], ["O", 0.826, 0.8502, 0.6629], ["Ga", 0.8289, 0.0147, 0.9498], ["O", 0.5719, 0.8394, 0.6608], ["Ga", 0.4147, 0.0685, 0.7533], ["O", 0.7926, 0.6341, 0.9619], ["O", 0.5342, 0.4994, 0.7925], ["Ga", 0.4814, 0.0054, 0.8658], ["O", 0.8833, 0.4958, 0.9137], ["O", 0.3175, 0.8344, 0.6701], ["Si", 0.1318, 0.1943, 0.74], ["O", 0.9146, 0.3233, 0.6669], ["O", 0.2887, 0.2856, 0.8911], ["Ga", 0.4903, 0.9393, 0.6499], ["Si", 0.7009, 0.8632, 0.6808], ["Ga", 0.5578, 0.8673, 0.754], ["O", 0.5428, 0.9275, 0.7178], ["O", 0.5445, 0.795, 0.8223], ["O", 0.8277, 0.6328, 0.8723], ["Ga", 0.1429, 0.4793, 0.8259], ["O", 0.9879, 0.982, 0.6171], ["Ga", 0.6374, 0.5681, 0.8874], ["O", 0.5925, 0.4042, 0.9098], ["O", 0.0584, 0.6004, 0.8677], ["O", 0.2034, 0.4234, 0.8574], ["O", 0.4799, 0.0038, 0.9657], ["O", 0.9471, 0.2154, 0.8865], ["Ga", 0.9638, 0.1872, 0.6802], ["O", 0.8429, 0.196, 0.7612], ["O", 0.2563, 0.4543, 0.7993], ["O", 0.981, 0.0006, 0.9639], ["O", 0.3365, 0.1531, 0.9663], ["O", 0.0235, 0.1017, 0.7658], ["O", 0.2057, 0.3732, 0.6178], ["Ga", 0.8989, 0.7322, 0.8372], ["O", 0.3808, 0.5325, 0.6649], ["O", 0.3758, 0.1835, 0.6716], ["O", 0.473, 0.1771, 0.8649], ["O", 0.0924, 0.8294, 0.8404], ["O", 0.7994, 0.3866, 0.8597], ["Ga", 0.1284, 0.7729, 0.655], ["O", 0.8368, 0.5586, 0.8131], ["Ga", 0.1979, 0.1119, 0.6468], ["Ga", 0.5564, 0.2611, 0.6556], ["O", 0.3255, 0.1673, 0.6176], ["O", 0.8375, 0.6947, 0.6176], ["O", 0.4948, 0.5064, 0.9657], ["Ga", 0.7406, 0.9316, 0.8343], ["O", 0.0247, 0.6341, 0.6809], ["Si", 0.1806, 0.7532, 0.8529], ["O", 0.8315, 0.3187, 0.7167], ["Ga", 0.6316, 0.6659, 0.9481], ["O", 0.8475, 0.9489, 0.8657], ["Ga", 0.6534, 0.1239, 0.706], ["Ga", 0.261, 0.0338, 0.6977], ["O", 0.6377, 0.6946, 0.9111], ["Ga", 0.4068, 0.8313, 0.8049], ["Si", 0.353, 0.5155, 0.6311], ["Ga", 0.5724, 0.637, 0.8203], ["O", 0.5351, 0.1906, 0.7244], ["O", 0.0246, 0.4993, 0.9652], ["Ga", 0.4548, 0.1732, 0.8218], ["O", 0.1612, 0.8206, 0.6179], ["Ga", 0.3429, 0.3321, 0.7895], ["O", 0.3142, 0.8389, 0.8739], ["Si", 0.1664, 0.4936, 0.9522], ["O", 0.3441, 0.6241, 0.7146], ["Ga", 0.858, 0.3221, 0.6305], ["Si", 0.8099, 0.0525, 0.8852], ["Si", 0.3447, 0.0167, 0.9522], ["Si", 0.8594, 0.0635, 0.7757], ["Ga", 0.3476, 0.799, 0.7071], ["O", 0.2307, 0.6888, 0.8245], ["O", 0.7892, 0.0336, 0.6936], ["O", 0.6014, 0.1209, 0.6684], ["Si", 0.4526, 0.5786, 0.697], ["O", 0.3473, 0.6548, 0.6173], ["O", 0.3085, 0.6393, 0.9651], ["O", 0.6751, 0.8365, 0.9665], ["O", 0.172, 0.4811, 0.9185], ["O", 0.6992, 0.8396, 0.6147], ["O", 0.1303, 0.9397, 0.6683], ["Ga", 0.7444, 0.4593, 0.9396], ["O", 0.4909, 0.0066, 0.616], ["O", 0.8434, 0.0714, 0.8089], ["O", 0.6849, 0.4082, 0.682], ["O", 0.3318, 0.2546, 0.8256], ["O", 0.2893, 0.9214, 0.7251], ["O", 0.9939, 0.4964, 0.6171], ["O", 0.0723, 0.4732, 0.7508], ["O", 0.4886, 0.9729, 0.7738], ["O", 0.718, 0.4774, 0.7476], ["O", 0.8302, 0.166, 0.9668], ["O", 0.1991, 0.8682, 0.9638], ["Si", 0.8177, 0.4008, 0.8256], ["O", 0.4296, 0.9903, 0.8262], ["Ga", 0.5933, 0.3914, 0.7184], ["O", 0.1921, 0.1088, 0.7236], ["Ga", 0.3396, 0.3658, 0.8555], ["O", 0.7513, 0.9927, 0.9159], ["O", 0.6653, 0.3213, 0.9652], ["O", 0.7393, 0.912, 0.7615], ["O", 0.7687, 0.7693, 0.8209], ["O", 0.3707, 0.0564, 0.9188], ["Ga", 0.4255, 0.2263, 0.9009], ["Ga", 0.8793, 0.4577, 0.6863], ["Ga", 0.1328, 0.3391, 0.894], ["O", 0.4603, 0.4461, 0.7111], ["O", 0.2643, 0.3451, 0.7536], ["O", 0.6575, 0.3028, 0.8094], ["O", 0.6754, 0.3245, 0.6212], ["O", 0.6197, 0.7187, 0.7008], ["O", 0.1163, 0.1999, 0.6648], ["O", 0.955, 0.3914, 0.8152], ["Ga", 0.6863, 0.4662, 0.7845], ["O", 0.8352, 0.1575, 0.6158], ["O", 0.3969, 0.7079, 0.7703], ["Si", 0.9476, 0.3205, 0.7395], ["O", 0.5258, 0.528, 0.8541], ["Ga", 0.2574, 0.5221, 0.7613], ["Si", 0.8949, 0.5247, 0.8808], ["Si", 0.8366, 0.8392, 0.6292], ["O", 0.4895, 0.5073, 0.6168], ["O", 0.6683, 0.0345, 0.865], ["O", 0.1635, 0.3512, 0.9662], ["O", 0.0359, 0.2507, 0.7204]]}, "definitions": "The barrier for holes is the channel's valence edge less the insulator's, and that for electrons is the insulator's conduction edge less the channel's. By our own rule, the glass's valence edge passes over one filled level for every 20 anions, which in oxides usually puts it 0.2 to 0.7 eV under the highest, and with nitrogen can put it further. Its conduction edge passes over up to as many empty levels that are spread over fewer than ten atoms.", "run_times": ["r²SCAN and HSE06 on the channel's crystal (8 atoms): 8 s on 16 vCPUs (Intel Xeon).", "melt, quench and vibrations of the glass with PET-MAD, 6 runs (122 atoms): 1,129 to 1,487 s each on 4 vCPUs (Intel Xeon).", "r²SCAN relaxation of the glass in the DFT code, 6 runs (122 atoms): 143 to 1,063 s each on 16 vCPUs (AMD EPYC, Intel Xeon).", "levels of the glass in the DFT code, once with HSE06 and twice with dielectric-dependent PBE0, 6 runs (122 atoms): 358 to 1,308 s each on 16 vCPUs (AMD EPYC, Intel Xeon).", "melt and quench of the insulator on the channel with PET-MAD, 10 runs (294 atoms): 701 to 1,653 s each on 16 vCPUs (AMD EPYC, Intel Xeon).", "r²SCAN relaxation of the stack in the DFT code, 10 runs (390 atoms): 196 to 499 s each on 16 vCPUs (AMD EPYC, Intel Xeon)."]}